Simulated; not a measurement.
{"material": "amorphous B₄₅C₄₀N₁₅ at 2.790 g/cm³", "family": "covalent amorphous films", "design": {"base": "B", "second": "N", "second_percent": 15, "third": "C", "third_percent": 40, "fourth": null, "fourth_percent": 0, "packing": 88}, "nominal_atomic_percent": {"B": 45.0, "C": 40.0, "N": 15.0}, "method": "One cell of this glass, which learned potentials quenched from the melt and DFT then relaxed. One cell's values scatter about the glass's. Springs hindered gas molecules from forming while it was hot, and where there is Si they also hinder any O from bonding to C or H. The density is an input. So fast a quench leaves far more dangling bonds than a real film has, and the composition may really crystallise or unmix. VASP then calculated the cells in r²SCAN+rVV10 at one k-point, without spin. A cell counts as relaxed if no force is over 0.15 eV/Å. A learned potential proposes how the ions follow a strain or a field, and directions in which it slides are pinned. That can leave one cell's modulus a fifth too high. The moduli are Voigt's averages, an upper bound. Neighbours are counted within 0.4 Å of the sum of their covalent radii but not across four-membered rings, and their means are over the atoms other than hydrogen. The mean bond length averages each kind of bond's median, and leaves out bonds to hydrogen. The formation energy is from the elements' crystals and molecules, whose runs had their own cutoff and k-meshes, with no correction. The electrons' responses are plain r²SCAN's. The spectrum is of independent electrons on a finer mesh, with the empty bands raised by HSE06's shift. The index is at 633 nm, from ε∞ in a finite field, with that spectrum's dispersion. A defect's absorption can pull a cell's index below √ε∞.", "check_against_measurements": {"summary": "Against measurements on deposited films, at their measured densities, this method's mean error, and its root-mean-square error in a change, were: Young's modulus 15% high and 31% (9 cases, and 4 with no value); index 31% high and 76% (10 cases, and 7 with no value); dielectric constant κ 4% low and 23% (13 cases, and 1 with no value). Over amorphous materials of all sorts, they were 1% high and 2% for 50 bond lengths, and 1% high and 13% for 53 coordination numbers. The index did no better than predicting no change. No formation energy or thermal conductivity was compared.", "properties": {"Young's modulus": {"bar": "missed, with an error in a change of 31%, against a bar of 22% and 143% for predicting no change", "least_change_taken_as_resolved": "37%"}, "dielectric constant κ": {"bar": "missed, with an error in a change of 23%, against a bar of 15% and 40% for predicting no change", "least_change_taken_as_resolved": "27%"}, "mean bond length": {"bar": "missed, with an error in a change of 2.7% among films, against a bar of 2% and 22% for predicting no change", "least_change_taken_as_resolved": "4%"}, "mean coordination number": {"bar": "missed, with an error in a change of 13% (15% among films), against a bar of 10% and 69% for predicting no change", "least_change_taken_as_resolved": "17%"}}, "failed": {"refractive index": "an error in a change of 76%, against a bar of 3.5% and 18% for predicting no change"}}, "atoms_in_the_cell": {"B": 45, "C": 40, "N": 15}, "density_g_per_cm3": 2.79, "youngs_modulus_gpa": 434.422, "mean_coordination": 3.72, "mean_bond_length_angstrom": 1.567, "formation_energy_ev_per_atom": -0.022, "pressure_gpa": 7.274, "static_dielectric_constant": 12.587, "refractive_index": 2.874, "bulk_modulus_gpa": 248.88, "shear_modulus_gpa": 179.65, "electronic_dielectric_constant": 8.392, "hse06_gap_between_levels_at_gamma_ev": 1.487, "failures": [], "structure_from_the_learned_potential": {"cubic_cell_side_angstrom": 8.881, "positions_angstrom": {"B": [[4.239, 5.128, 2.643], [4.546, 0.278, 1.458], [1.063, 6.839, 8.388], [5.531, 2.48, 4.874], [5.562, 5.902, 7.687], [4.408, 7.922, 8.438], [8.741, 7.805, 6.177], [8.813, 0.238, 8.295], [7.292, 4.303, 2.172], [7.744, 5.887, 6.945], [1.207, 5.399, 1.858], [5.876, 5.082, 5.017], [6.725, 6.689, 2.444], [8.238, 3.904, 8.707], [7.894, 2.836, 4.146], [0.239, 4.067, 6.158], [4.643, 3.66, 6.859], [8.446, 2.137, 1.857], [8.078, 8.64, 1.507], [3.787, 1.559, 3.253], [2.777, 6.232, 1.749], [5.768, 4.061, 0.423], [7.424, 6.216, 0.589], [3.531, 5.541, 0.103], [4.62, 7.171, 3.769], [1.804, 0.545, 0.511], [2.579, 4.897, 2.758], [2.563, 8.577, 2.876], [2.125, 4.558, 6.917], [2.125, 8.292, 7.276], [7.051, 1.841, 8.861], [3.613, 2.229, 8.618], [3.47, 5.043, 4.928], [5.658, 0.174, 3.896], [1.353, 5.961, 4.795], [3.215, 2.967, 5.171], [6.043, 2.154, 2.076], [5.407, 1.365, 7.325], [6.732, 3.576, 6.968], [7.14, 7.304, 4.648], [7.882, 5.295, 4.287], [7.429, 1.153, 6.285], [1.198, 3.64, 3.942], [4.473, 8.201, 6.226], [8.607, 0.464, 3.969]], "C": [[1.231, 5.633, 6.243], [1.385, 3.865, 2.363], [5.545, 6.523, 1.365], [3.615, 7.49, 2.309], [1.79, 5.732, 0.378], [6.373, 1.186, 4.895], [7.36, 0.244, 0.256], [1.848, 0.673, 6.47], [2.147, 1.011, 5.148], [4.713, 7.705, 1.116], [3.396, 7.473, 7.126], [3.385, 1.062, 0.734], [1.766, 2.47, 4.987], [8.612, 7.928, 4.61], [1.56, 0.581, 2.061], [3.022, 0.239, 4.251], [1.149, 2.842, 6.275], [8.654, 2.536, 0.355], [2.274, 3.074, 1.605], [0.421, 6.604, 6.989], [7.298, 2.872, 2.717], [2.71, 3.387, 0.293], [4.658, 5.546, 4.152], [2.288, 4.53, 8.481], [4.845, 5.223, 1.184], [6.84, 6.721, 8.116], [8.185, 7.105, 1.672], [0.72, 1.612, 8.514], [2.728, 1.745, 2.031], [5.425, 8.705, 7.493], [4.265, 8.435, 4.727], [6.796, 8.235, 7.972], [0.438, 6.8, 3.904], [0.096, 0.793, 2.453], [0.34, 6.519, 2.521], [7.037, 6.016, 5.485], [1.22, 1.789, 7.162], [4.078, 6.409, 7.801], [8.06, 4.358, 7.24], [7.911, 1.523, 4.88]], "N": [[5.166, 1.016, 2.617], [7.385, 4.712, 0.768], [7.105, 5.351, 3.063], [6.758, 2.056, 7.332], [7.961, 8.782, 6.98], [4.219, 2.547, 4.284], [6.171, 7.615, 3.566], [5.879, 3.686, 5.663], [3.421, 4.182, 6.116], [1.235, 8.263, 8.536], [8.666, 4.03, 4.613], [2.222, 4.97, 4.177], [5.841, 2.602, 0.719], [5.595, 4.376, 7.812], [4.299, 2.274, 7.329]]}}, "structure_relaxed_by_dft": {"cubic_cell_side_angstrom": 8.881, "positions_angstrom": {"B": [[4.268, 5.19, 2.657], [4.575, 0.329, 1.379], [1.07, 6.816, 8.402], [5.521, 2.461, 4.865], [5.547, 5.886, 7.724], [4.309, 7.865, 8.398], [8.704, 7.793, 6.216], [8.81, 0.234, 8.326], [7.408, 4.348, 2.117], [7.94, 5.714, 6.737], [1.253, 5.41, 1.873], [5.86, 5.068, 5.02], [6.749, 6.741, 2.39], [8.288, 3.91, 8.698], [7.882, 2.83, 4.147], [0.211, 4.069, 6.105], [4.614, 3.641, 6.849], [8.464, 2.134, 1.865], [8.113, 8.687, 1.536], [3.865, 1.563, 3.231], [2.887, 6.136, 1.702], [5.52, 4.023, 0.393], [7.667, 6.237, 0.584], [3.511, 5.561, 0.036], [4.602, 7.185, 3.763], [1.803, 0.542, 0.518], [2.611, 4.84, 2.761], [2.525, 8.491, 2.855], [2.051, 4.413, 6.879], [2.113, 8.301, 7.289], [7.072, 1.876, 8.857], [3.521, 2.203, 8.589], [3.462, 5.066, 4.956], [5.93, 0.253, 3.677], [1.384, 5.96, 4.798], [3.204, 3.007, 5.099], [6.087, 2.226, 2.078], [5.363, 1.363, 7.382], [6.7, 3.533, 6.97], [7.173, 7.292, 4.633], [7.755, 5.229, 4.275], [7.371, 1.103, 6.292], [1.163, 3.635, 3.937], [4.419, 8.233, 6.313], [8.617, 0.476, 4.022]], "C": [[1.166, 5.583, 6.226], [1.321, 3.873, 2.336], [5.681, 6.636, 1.112], [3.616, 7.418, 2.295], [1.839, 5.737, 0.359], [6.315, 1.135, 4.879], [7.334, 0.292, 0.317], [1.827, 0.68, 6.47], [2.103, 1.006, 5.152], [4.625, 7.74, 1.081], [3.316, 7.436, 7.064], [3.387, 1.101, 0.765], [1.78, 2.47, 4.972], [8.631, 7.929, 4.642], [1.575, 0.58, 2.065], [2.946, 0.15, 4.282], [1.211, 2.898, 6.306], [8.643, 2.532, 0.357], [2.337, 3.126, 1.687], [0.364, 6.575, 7.028], [7.321, 2.908, 2.707], [2.697, 3.393, 0.301], [4.654, 5.587, 4.177], [2.249, 4.489, 8.461], [4.841, 5.29, 1.19], [6.612, 6.777, 8.489], [8.253, 7.155, 1.732], [0.714, 1.634, 8.509], [2.758, 1.751, 2.065], [5.367, 8.706, 7.545], [4.012, 8.269, 4.842], [6.711, 8.252, 8.1], [0.59, 6.907, 3.91], [0.124, 0.825, 2.507], [0.436, 6.589, 2.565], [7.024, 6.017, 5.485], [1.201, 1.804, 7.163], [4.077, 6.382, 7.731], [8.036, 4.27, 7.222], [7.89, 1.529, 4.913]], "N": [[5.226, 1.023, 2.57], [7.719, 4.797, 0.798], [7.082, 5.373, 3.042], [6.708, 2.032, 7.343], [7.905, 8.735, 7.025], [4.225, 2.55, 4.248], [6.181, 7.67, 3.555], [5.859, 3.668, 5.652], [3.413, 4.17, 6.104], [1.213, 8.246, 8.552], [8.64, 4.032, 4.592], [2.225, 4.924, 4.174], [5.856, 2.676, 0.74], [5.563, 4.361, 7.817], [4.25, 2.257, 7.337]]}}, "run_times": ["melt and quenches on learned NEPs in LAMMPS, and an anneal on PET-MAD-S 1.6, 6 runs (100 atoms): 8,362 to 11,334 s each on 4 vCPUs (AMD EPYC).", "r²SCAN+rVV10 relaxation in VASP, 5 runs (100 atoms): 341 to 1,045 s each on 16 vCPUs (AMD EPYC, Intel Xeon).", "r²SCAN response to a field in VASP, 4 runs (100 atoms): 342 to 1,012 s each on 16 vCPUs (AMD EPYC, Intel Xeon).", "r²SCAN+rVV10 force constants in VASP, 4 runs (100 atoms): 253 to 649 s each on 16 vCPUs (AMD EPYC, Intel Xeon).", "r²SCAN+rVV10 elastic constants in VASP, 4 runs (100 atoms): 472 to 767 s each on 16 vCPUs (AMD EPYC, Intel Xeon).", "HSE06 levels in VASP, 4 runs (100 atoms): 39 to 70 s each on 16 vCPUs (AMD EPYC, Intel Xeon).", "r²SCAN optical spectrum in VASP, 4 runs (100 atoms): 222 to 294 s each on 16 vCPUs (AMD EPYC).", "r²SCAN+rVV10 elastic constants in VASP, with no result: 363 s on 16 vCPUs (AMD EPYC)."]}